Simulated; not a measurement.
{"formula": "Sc3Hf5N8", "space_group": "R-3m", "property": "Bader charges", "method": {"name": "r²SCAN, with Bader's analysis of the density", "program": "our DFT code", "known_error": "In our tests on over 100 crystals, our DFT code's and VASP's mean charges of an element differed by 0.01 e in the median, and by about 0.3 e at most, in perchlorates, where our DFT code's match a calculation with all the electrons."}, "notes": ["A Bader charge is not an oxidation state: in a salt it's usually smaller, and in an alloy it also counts how the atoms share the space.", "Our own script averages the atoms' charges, and gives any maximum of the density on a bond between two like atoms of a non-metal or metalloid to those atoms.", "Electrons between the atoms, as in an electride, count as an atom's unless the density has a maximum there.", "The values leave out spin–orbit coupling."], "values": {"mean_charges_e": {"Sc": 1.76, "Hf": 2.11, "N": -1.98}, "mean_basin_volumes_Å3": {"Sc": 8.9, "Hf": 11.0, "N": 12.8}}, "structure": {"cell": {"a": 6.38, "c": 15.637}, "sites": [["Sc", "9d", 0.5, 0, 0.5], ["Hf", "3a", 0, 0, 0], ["Hf", "3b", 0, 0, 0.5], ["Hf", "9e", 0.5, 0, 0], ["N", "6c", 0, 0, 0.2516], ["N", "18h", 0.166, 0.834, 0.584]], "relaxed_in": "r²SCAN", "starting_structure": "a calculated one from the Alexandria database"}, "ground_state": {"method": "r²SCAN", "program": "our DFT code", "energy_above_hull_meV_per_atom": 1, "magnetic_order": "none"}, "run_times": {"this_property": ["Our DFT code, r²SCAN single point with Bader charges (16 atoms, 8×8×8 k-mesh): 13 s on 16 vCPUs (AMD EPYC)."]}}